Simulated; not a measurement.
{"formula": "LaNb7O19", "space_group": "P321", "property": "electric field gradients and quadrupole couplings", "method": {"name": "r²SCAN", "program": "dft", "known_error": "In our tests on 74 crystals, 83 quadrupole couplings of various elements lay typically 10% from the measured ones, and within 25% four times in five, though small ones can be far off."}, "notes": ["The gradients are for atoms at rest. Vzz is the tensor's principal value of largest size. A coupling is the size of eQVzz/h, for the isotope's tabulated quadrupole moment Q (Stone, IAEA, INDC(NDS)-0833, 2021). A site's number counts its element's sites in the structure's order.", "The remaining notes are on the crystal's structure and ground state.", "The gap in r²SCAN is typically 20 to 30% too narrow, by our tests."], "caution": "Some of these results are doubtful; see the notes after them.", "values": {"sites": {"La": {"Vzz_1e21_V_per_m2": -3.73, "asymmetry": 0.0, "isotope": "139La", "quadrupole_coupling_size_MHz": 18.6, "highest_NQR_line_MHz": 3.98}, "Nb1": {"Vzz_1e21_V_per_m2": -1.4, "asymmetry": 0.0, "Vzz_axis": "along c", "isotope": "93Nb", "quadrupole_coupling_size_MHz": 10.9, "highest_NQR_line_MHz": 1.81}, "Nb2": {"Vzz_1e21_V_per_m2": 12.0, "asymmetry": 0.69, "Vzz_axis": "at right angles to c", "isotope": "93Nb", "quadrupole_coupling_size_MHz": 92.8, "highest_NQR_line_MHz": 14.9}, "Nb3": {"Vzz_1e21_V_per_m2": 11.7, "asymmetry": 0.66, "Vzz_axis": "at right angles to c", "isotope": "93Nb", "quadrupole_coupling_size_MHz": 90.9, "highest_NQR_line_MHz": 14.6}, "Nb4": {"Vzz_1e21_V_per_m2": 11.5, "asymmetry": 0.3, "Vzz_axis": "at 87° to its shortest bond (to O)", "isotope": "93Nb", "quadrupole_coupling_size_MHz": 88.6, "highest_NQR_line_MHz": 14.7}, "O1": {"Vzz_1e21_V_per_m2": -1.65, "asymmetry": 0.0, "isotope": "17O", "quadrupole_coupling_size_MHz": 1.02, "highest_NQR_line_MHz": 0.306}, "O2": {"Vzz_1e21_V_per_m2": -1.15, "asymmetry": 0.0, "isotope": "17O", "quadrupole_coupling_size_MHz": 0.71, "highest_NQR_line_MHz": 0.213}, "O3": {"Vzz_1e21_V_per_m2": -1.94, "asymmetry": 0.0, "isotope": "17O", "quadrupole_coupling_size_MHz": 1.2, "highest_NQR_line_MHz": 0.36}, "O4": {"Vzz_1e21_V_per_m2": -3.24, "asymmetry": 0.0, "isotope": "17O", "quadrupole_coupling_size_MHz": 2.01, "highest_NQR_line_MHz": 0.602}, "O5": {"Vzz_1e21_V_per_m2": 2.78, "asymmetry": 0.25, "isotope": "17O", "quadrupole_coupling_size_MHz": 1.72, "highest_NQR_line_MHz": 0.51}, "O6": {"Vzz_1e21_V_per_m2": 2.48, "asymmetry": 0.25, "isotope": "17O", "quadrupole_coupling_size_MHz": 1.54, "highest_NQR_line_MHz": 0.455}, "O7": {"Vzz_1e21_V_per_m2": 2.82, "asymmetry": 0.43, "isotope": "17O", "quadrupole_coupling_size_MHz": 1.75, "highest_NQR_line_MHz": 0.507}, "O8": {"Vzz_1e21_V_per_m2": -2.04, "asymmetry": 0.88, "isotope": "17O", "quadrupole_coupling_size_MHz": 1.26, "highest_NQR_line_MHz": 0.34}, "O9": {"Vzz_1e21_V_per_m2": -2.09, "asymmetry": 0.76, "isotope": "17O", "quadrupole_coupling_size_MHz": 1.3, "highest_NQR_line_MHz": 0.357}, "O10": {"Vzz_1e21_V_per_m2": -2.51, "asymmetry": 0.19, "isotope": "17O", "quadrupole_coupling_size_MHz": 1.56, "highest_NQR_line_MHz": 0.463}}}, "structure": {"cell": {"a": 6.254, "c": 20.111}, "sites": [["La", "2d", "1/3", "2/3", 0.1537], ["Nb", "2d", "1/3", "2/3", 0.8414], ["Nb", "3e", 0.6448, 0, 0], ["Nb", "3f", 0.3591, 0, 0.5], ["Nb", "6g", 0.0004, 0.3591, 0.3124], ["O", "2d", "1/3", "2/3", 0.0226], ["O", "2d", "1/3", "2/3", 0.2854], ["O", "2d", "1/3", "2/3", 0.5111], ["O", "2d", "1/3", "2/3", 0.6821], ["O", "3e", 0.2429, 0, 0], ["O", "3f", 0.7569, 0, 0.5], ["O", "6g", -0.0002, 0.7545, 0.6928], ["O", "6g", 0.0349, 0.4132, 0.4032], ["O", "6g", 0.0537, 0.4287, 0.7908], ["O", "6g", 0.0575, 0.6207, 0.9058]], "relaxed_in": "r²SCAN", "starting_structure": "a measured one from the Crystallography Open Database"}, "ground_state": {"method": "r²SCAN", "program": "dft", "energy_above_hull_meV_per_atom": 0, "magnetic_order": "none"}, "notes_on_the_results": {"notes": ["By Löwdin's projections, Nb2's d orbitals hold 2.98 electrons, and dxy + dx²−y² − (dxz + dyz)/2 − dz² is +0.04, with z along the axis of Vzz; Nb3's d orbitals hold 2.93 electrons, and dxy + dx²−y² − (dxz + dyz)/2 − dz² is +0.05, with z along the axis of Vzz; Nb4's d orbitals hold 2.97 electrons, and dxy + dx²−y² − (dxz + dyz)/2 − dz² is +0.08, with z along the axis of Vzz. These counts move charge from anions to cations, so they compare only between sites with like neighbours, and to about 0.03 electron. A positive imbalance makes Vzz more positive, but uneven p orbitals, which aren't counted, often outweigh it.", "Where the asymmetry is near 1, Vzz's sign and axis say little."]}, "run_times": {"this_property": ["r²SCAN single point with electric field gradients (54 atoms, 72 k-points): 52 s on 16 vCPUs (AMD EPYC).", "r²SCAN single point (54 atoms, 72 k-points): 38 s on 16 vCPUs (AMD EPYC).", "Together these used 24 vCPU-minutes."]}}